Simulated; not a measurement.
{"formula": "ZnMnGa4S8", "space_group": "P-4", "property": "refractive index and optical absorption", "method": {"name": "r²SCAN by independent particles, moved to HSE06's gap, without excitons, local fields, phonons or spin–orbit coupling", "program": "dft", "known_error": "We have no test on magnets, and in our tests on 54 other crystals with direct gaps over 1.2 eV, it missed the refractive index measured below the gap by 3% on average."}, "notes": ["In a magnet one shift for all transitions is crude, and those within an ion's own shell, which colour many such crystals, are missing.", "The onsets share the error of HSE06's gap. In our tests on eight chalcogenides of divalent manganese, HSE06 missed the measured gap by 0.3 eV on average, and was about 1 eV too narrow in the one oxide.", "The remaining notes are on the crystal's structure and ground state.", "r²SCAN can choose the wrong magnetic order, or give one to a crystal that really has none."], "caution": "Some of these results are doubtful; see the notes after them.", "structure": {"cell": {"a": 5.377, "c": 10.355}, "sites": [["Zn", "1a", 0, 0, 0], ["Mn", "1d", 0.5, 0.5, 0.5], ["Ga", "1b", 0, 0, 0.5], ["Ga", "1c", 0.5, 0.5, 0], ["Ga", "2g", 0, 0.5, 0.2478], ["S", "4h", 0.2385, 0.2426, 0.6324], ["S", "4h", 0.2523, 0.7421, 0.8712]], "relaxed_in": "r²SCAN", "starting_structure": "a calculated one, made by putting other elements into a structure from the Materials Project or the Crystallography Open Database and relaxing it with the learned potential PET-OMat"}, "values": {"refractive_index_at_long_wavelengths": 2.3, "electronic_permittivity": 5.28, "refractive_index_at_589_nm": 2.39, "birefringence_at_long_wavelengths": 0.007, "birefringence_at_589_nm": 0.008, "abbe_number": 19, "onset_of_direct_absorption_at_1_per_μm_eV": 3.55, "onset_above_band_gap_eV": 0.12, "onset_of_direct_absorption_at_10_per_μm_eV": 4.21, "direct_absorption_at_589_nm_per_μm": 0, "efficiency_of_an_ideal_solar_cell_0.5_μm_thick_by_direct_absorption_percent": 1.1}, "ground_state": {"method": "r²SCAN", "program": "dft", "energy_above_hull_meV_per_atom": 1, "magnetic_order": "antiferromagnetic"}, "notes_on_the_results": {"notes": ["Every transition is moved up by 0.89 eV, which makes the least direct gap 3.43 eV, as in HSE06. That is also its band gap.", "The transition across r²SCAN's least direct gap is weak: its Kane energy 2|p|²/m is 0.61 eV, as a mean over polarisations (0.00 across c and 1.8 along c). The first transition at that point whose mean Kane energy is 1 eV or more lies 0.19 eV higher.", "Some polarisation reaches 1 per μm at 3.47 eV, and at 3.62 eV all of them do, a spread of 0.15 eV. By axis, it is first reached at 3.57 eV across c and 3.47 eV along c.", "Up to 10 eV, the mean ε₂, smoothed, has a peak of 9.2 at 7.1 eV.", "The order of its spins splits polarisations that the given structure makes alike, so the spread of the onsets is unsure, and the birefringence may owe something to that order.", "The remaining notes are on the crystal's structure and ground state.", "Without a U, the gap in r²SCAN of a compound with moments on an open d shell can be several times too narrow."]}, "run_times": {"this_property": ["HSE06 single point with band energies (28 atoms, 12 k-points, bands at 7 k-points, spin-polarised): 1.8 min on 32 vCPUs (AMD EPYC).", "r²SCAN single point with independent-particle optics, 2 runs (28 atoms, 64 k-points, spin-polarised): 71 s (1 k-point for the optics, 62 empty bands) and 27 min (123 empty bands) on 16 vCPUs (AMD EPYC).", "Together these used 8.4 vCPU-hours."]}}